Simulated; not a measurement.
{"material": "amorphous Dy₀.₇Hf₀.₃O₁.₆₅ on monolayer MoS₂", "family": "amorphous insulators on monolayer channels", "design": {"channel": "MoS2", "host": "Dy", "guest": "Hf", "share": 0.3, "nitrogen": 0}, "what": "one periodic stack of amorphous Dy₀.₇Hf₀.₃O₁.₆₅ and monolayer MoS₂, with two interfaces", "formula": "Dy28Hf12Mo12H8O70S24", "method": "A stack is periodic, with one perfect trigonal prismatic sheet of 12 formula units between the two faces of a film of the insulator. The film was melted and quenched alone by the learned potential PET-MAD, with every mass set to 25 u, and four hydrogens on each face, which extra anions balance (two H₂O in an oxide). Restraints kept it within 21 Å, the anions apart, and each hydrogen on an anion near its face. That potential, with D3's dispersion, laid the sheet on the film and set the stack's height. Then r²SCAN+rVV10 relaxed its atoms for up to about eight steps at Γ, and r²SCAN at one other k-point lined up the sheet and the film's middle by the potentials at their atoms. The insulator's edges are medians over 6 cells of the glass alone, which PET-MAD quenched and r²SCAN relaxed. They are from PBE0 with 1/ε∞ of exact exchange, in one snapshot of PET-MAD's zero-point and 300 K vibrations. The sheet is cut from the 2H crystal, as r²SCAN+rVV10 relaxes that. Its edges are the free sheet's in HSE06, each moved as spin–orbit coupling moves r²SCAN's. The code is our DFT code, but for the crystal, the spin–orbit shifts and the glass's ε∞, which are VASP's.", "check_against_measurements": {"summary": "This method failed its check, against 20 barriers for holes by photoemission on MoS₂ and WS₂ of one or more layers. A change of insulator was 1.31 eV off (root mean square), where 0.5 was allowed and predicting no change gives 1.28. The values were 1.0 eV off, and the worst, one each of TiO₂ and ZnO, 2.5 eV. Three changes of channel on silica were 0.95 eV off, against 0.57. Six conduction edges by internal photoemission were from 0.4 eV too low to 1.4 eV too high. These figures are from before hydrogen was tethered to the anions in the melt. The channel's gap, which the barrier for electrons subtracts, is unchecked, as are the density, the permittivity and the bonds.", "properties": {}}, "known_limit": "Where our DFT code holds a lanthanide's 4f shell in the core, it uses pslibrary's PAW files with an added f projector. That projector was set by agreement with VASP, so a repeat in VASP isn't wholly independent.", "caveats": ["The barriers rest on the dipoles of the film's faces, which the potential and the assumed amount of hydrogen set, and the standard errors leave that out. The potential feels no long-range field, and nothing keeps a film unpolarised. So a stack's barriers are for the film's middle, between faces whose own can differ by 2 eV. An insulator that is grown on a sheet may meet it quite differently, and its screening of the sheet's gap isn't included.", "A stack has a gap if r²SCAN gives it over 0.3 eV at its one k-point. The others are averaged in, and the mean is unsound if they are the majority.", "The learned potential treated Dy as Y. DFT has Dy with its 4f shell in the core, so the edges leave out any 4f levels.", "By our own rule, a cell is partly crystallised if its cations' strongest Bragg peak is over half a perfect crystal's. Glassy ones have 0.15 to 0.4 of it, and some lie between.", "The hybrid's gaps of these glasses can miss those of real films by about 2 eV either way. Silica's is 9.9 eV against a measured 8.9 (Afanas'ev and Stesmans, 2000).", "The quick quench leaves defects in some films, such as molecules of water, or silicon with under four anions."], "this_stack": {"electron_barrier_ev": 3.089, "hole_barrier_ev": 0.693, "r2scan_gap_at_one_k_point_ev": 1.529}, "mean_of_all_stacks": {"electron_barrier_ev": 3.273, "hole_barrier_ev": 0.509, "percent_with_a_gap": 100.0}, "partly_crystallised": false, "strongest_bragg_peak_of_the_cations": 0.418, "closest_pair_across_without_hydrogen": {"atoms": "S–O", "angstrom": 2.87}, "hydrogens_on_no_anion": 0, "oxygens_with_two_or_more_hydrogens": 0, "quench_ps": 15.0, "structure_from_learned_potential": {"lattice_angstrom": [[11.0, 0.0, 0.0], [-5.5, 9.526, 0.0], [0.0, 0.0, 23.813]], "sites_fractional": [["Mo", 0.15, 0.6286, 0.0632], ["S", 0.8145, 0.2928, 0.0002], ["S", 0.8158, 0.297, 0.1291], ["Mo", 0.3159, 0.9614, 0.0638], ["S", 0.982, 0.6256, 0.997], ["S", 0.9824, 0.6299, 0.1278], ["Mo", 0.1498, 0.1278, 0.0629], ["S", 0.8159, 0.7944, 0.9954], ["S", 0.8149, 0.7892, 0.1245], ["Mo", 0.3176, 0.4605, 0.0627], ["S", 0.9837, 0.1298, 0.9976], ["S", 0.9824, 0.1261, 0.1284], ["Mo", 0.4823, 0.7934, 0.0624], ["S", 0.1486, 0.4584, 0.9995], ["S", 0.1522, 0.4625, 0.1285], ["Mo", 0.4823, 0.2942, 0.0629], ["S", 0.1517, 0.9629, 0.9973], ["S", 0.1466, 0.9594, 0.1279], ["Mo", 0.6476, 0.6256, 0.0606], ["S", 0.3162, 0.2939, 0.9972], ["S", 0.3165, 0.2945, 0.1282], ["Mo", 0.8162, 0.9601, 0.0617], ["S", 0.4804, 0.6272, 0.9963], ["S", 0.4843, 0.6276, 0.1271], ["Mo", 0.6478, 0.1258, 0.0644], ["S", 0.3174, 0.7972, 0.9987], ["S", 0.3168, 0.7945, 0.1287], ["Mo", 0.815, 0.4623, 0.0631], ["S", 0.4829, 0.1269, 0.9984], ["S", 0.4817, 0.1281, 0.1292], ["Mo", 0.9832, 0.7941, 0.061], ["S", 0.6485, 0.4584, 0.9966], ["S", 0.6487, 0.4628, 0.1277], ["Mo", 0.9829, 0.2939, 0.0645], ["S", 0.6487, 0.9618, 0.9973], ["S", 0.649, 0.9568, 0.1275], ["O", 0.2878, 0.4656, 0.8569], ["Hf", 0.3226, 0.6518, 0.8346], ["O", 0.6881, 0.9104, 0.5849], ["O", 0.6539, 0.3439, 0.7209], ["Dy", 0.0255, 0.912, 0.6597], ["Dy", 0.1796, 0.508, 0.4648], ["O", 0.0816, 0.0508, 0.7439], ["Dy", 0.1724, 0.2574, 0.819], ["Hf", 0.1117, 0.2547, 0.3478], ["O", 0.5408, 0.6101, 0.5549], ["O", 0.3352, 0.4575, 0.4415], ["O", 0.7761, 0.1357, 0.5015], ["O", 0.0501, 0.4817, 0.2556], ["O", 0.5248, 0.4017, 0.3681], ["Dy", 0.4842, 0.2108, 0.4044], ["Hf", 0.1659, 0.9274, 0.7849], ["O", 0.8292, 0.8927, 0.4746], ["O", 0.0475, 0.268, 0.4284], ["O", 0.2803, 0.7159, 0.4083], ["O", 0.0474, 0.7302, 0.5184], ["O", 0.7506, 0.0428, 0.7422], ["Hf", 0.3445, 0.5703, 0.5912], ["O", 0.2316, 0.0974, 0.6442], ["O", 0.6901, 0.0996, 0.2386], ["Dy", 0.1556, 0.974, 0.3586], ["Hf", 0.7435, 0.0334, 0.6553], ["Dy", 0.8518, 0.2455, 0.8], ["O", 0.6602, 0.5444, 0.6515], ["Hf", 0.6874, 0.7275, 0.6159], ["O", 0.5047, 0.8164, 0.8338], ["Dy", 0.8613, 0.5161, 0.4879], ["O", 0.9963, 0.4453, 0.5279], ["O", 0.8209, 0.6563, 0.432], ["O", 0.3614, 0.4198, 0.642], ["O", 0.6133, 0.1507, 0.8088], ["O", 0.1766, 0.8279, 0.6463], ["Dy", 0.1091, 0.5462, 0.7258], ["O", 0.2199, 0.388, 0.5434], ["O", 0.072, 0.7735, 0.3145], ["Dy", 0.8834, 0.7431, 0.2723], ["O", 0.8006, 0.8753, 0.6789], ["Dy", 0.2773, 0.8598, 0.4903], ["O", 0.3766, 0.9988, 0.3631], ["O", 0.3896, 0.983, 0.5625], ["O", 0.8286, 0.8936, 0.2343], ["O", 0.4305, 0.243, 0.4976], ["O", 0.8279, 0.5222, 0.2769], ["Dy", 0.2301, 0.2356, 0.4759], ["O", 0.9632, 0.1472, 0.6401], ["O", 0.2266, 0.455, 0.3315], ["O", 0.1916, 0.7396, 0.7958], ["O", 0.0749, 0.3353, 0.7496], ["O", 0.267, 0.1086, 0.8294], ["O", 0.566, 0.7436, 0.4205], ["Dy", 0.4897, 0.3878, 0.5746], ["Hf", 0.9885, 0.8914, 0.511], ["Dy", 0.0807, 0.6345, 0.5953], ["O", 0.5003, 0.9827, 0.4623], ["O", 0.2863, 0.6777, 0.5354], ["O", 0.6963, 0.2697, 0.3427], ["O", 0.6926, 0.3146, 0.4506], ["Hf", 0.7262, 0.3669, 0.6424], ["O", 0.0604, 0.0867, 0.534], ["Dy", 0.4475, 0.5475, 0.3673], ["Dy", 0.1178, 0.6077, 0.3352], ["O", 0.9267, 0.4832, 0.7791], ["Dy", 0.7885, 0.5726, 0.7417], ["O", 0.9232, 0.9253, 0.3504], ["Hf", 0.4647, 0.551, 0.7186], ["O", 0.3586, 0.3476, 0.7516], ["O", 0.9747, 0.7894, 0.743], ["Dy", 0.1717, 0.2469, 0.6827], ["O", 0.1335, 0.1227, 0.2864], ["Dy", 0.5218, 0.9555, 0.7652], ["O", 0.9205, 0.5277, 0.6629], ["Dy", 0.7455, 0.4878, 0.3616], ["Dy", 0.4771, 0.2305, 0.7822], ["Dy", 0.8217, 0.3197, 0.266], ["O", 0.7518, 0.5361, 0.8371], ["Hf", 0.4723, 0.8835, 0.3801], ["Dy", 0.8542, 0.9261, 0.775], ["Dy", 0.8214, 0.2262, 0.41], ["O", 0.6954, 0.9996, 0.3871], ["O", 0.9693, 0.4897, 0.4017], ["O", 0.185, 0.6458, 0.897], ["Hf", 0.367, 0.017, 0.6437], ["O", 0.643, 0.6549, 0.7593], ["O", 0.7131, 0.4223, 0.5592], ["O", 0.3343, 0.6111, 0.7514], ["O", 0.3547, 0.0201, 0.7395], ["O", 0.7698, 0.2174, 0.6143], ["O", 0.9166, 0.2083, 0.3191], ["O", 0.0212, 0.8376, 0.8536], ["O", 0.5173, 0.2246, 0.618], ["O", 0.1526, 0.9587, 0.4539], ["O", 0.7004, 0.6677, 0.3296], ["O", 0.5111, 0.8184, 0.3102], ["O", 0.5374, 0.9908, 0.6702], ["Dy", 0.7411, 0.9761, 0.2975], ["Hf", 0.7683, 0.7905, 0.4003], ["Dy", 0.9811, 0.5995, 0.8562], ["O", 0.4991, 0.6894, 0.6539], ["O", 0.1833, 0.5379, 0.6403], ["Dy", 0.6436, 0.9053, 0.4957], ["O", 0.244, 0.1944, 0.3864], ["O", 0.941, 0.1125, 0.83], ["O", 0.8906, 0.7966, 0.5848], ["O", 0.9278, 0.378, 0.8783], ["Dy", 0.967, 0.2345, 0.5561], ["Dy", 0.5957, 0.1746, 0.5317], ["H", 0.8764, 0.9569, 0.2037], ["H", 0.1982, 0.1643, 0.2557], ["H", 0.1161, 0.45, 0.2489], ["H", 0.6014, 0.0542, 0.2195], ["H", 0.1711, 0.5728, 0.9231], ["H", 0.9317, 0.3375, 0.9134], ["H", 0.6994, 0.5775, 0.8519], ["H", 0.0488, 0.8938, 0.8872]]}, "structure_after_r2scan": {"lattice_angstrom": [[11.0, 0.0, 0.0], [-5.5, 9.526, 0.0], [0.0, 0.0, 23.813]], "sites_fractional": [["Mo", 0.1662, 0.5927, 0.064], ["S", 0.8314, 0.2573, 0.9997], ["S", 0.8335, 0.2602, 0.1299], ["Mo", 0.3328, 0.9252, 0.0643], ["S", 0.9977, 0.5914, 0.9984], ["S", 0.9995, 0.5934, 0.1295], ["Mo", 0.1662, 0.0922, 0.0637], ["S", 0.8315, 0.7583, 0.998], ["S", 0.833, 0.7561, 0.1288], ["Mo", 0.3328, 0.4254, 0.0639], ["S", 0.9988, 0.0922, 0.9984], ["S", 0.0002, 0.0926, 0.1292], ["Mo", 0.4998, 0.7587, 0.0646], ["S", 0.1657, 0.4252, 0.9986], ["S", 0.167, 0.4265, 0.1297], ["Mo", 0.499, 0.2582, 0.0639], ["S", 0.167, 0.9259, 0.998], ["S", 0.1651, 0.925, 0.1295], ["Mo", 0.6654, 0.5907, 0.0638], ["S", 0.3328, 0.2588, 0.998], ["S", 0.3324, 0.2586, 0.1295], ["Mo", 0.832, 0.9248, 0.0642], ["S", 0.4992, 0.5923, 0.9983], ["S", 0.4994, 0.5911, 0.1298], ["Mo", 0.6654, 0.0912, 0.0648], ["S", 0.335, 0.7601, 0.9993], ["S", 0.3324, 0.7585, 0.1302], ["Mo", 0.8322, 0.4257, 0.0642], ["S", 0.4996, 0.0913, 0.9985], ["S", 0.4983, 0.0917, 0.1298], ["Mo", 0.9993, 0.7587, 0.0633], ["S", 0.6656, 0.4244, 0.9981], ["S", 0.6652, 0.4244, 0.1298], ["Mo", 0.9998, 0.2594, 0.0644], ["S", 0.6656, 0.9252, 0.9986], ["S", 0.6656, 0.9248, 0.1298], ["O", 0.2773, 0.4725, 0.8558], ["Hf", 0.3186, 0.661, 0.8311], ["O", 0.6824, 0.9227, 0.5846], ["O", 0.6514, 0.3568, 0.7201], ["Dy", 0.0229, 0.9317, 0.6563], ["Dy", 0.1737, 0.5186, 0.4655], ["O", 0.0799, 0.0664, 0.742], ["Dy", 0.1663, 0.2672, 0.8154], ["Hf", 0.1045, 0.2671, 0.3501], ["O", 0.5376, 0.6227, 0.5534], ["O", 0.3271, 0.4624, 0.4435], ["O", 0.7674, 0.1446, 0.5019], ["O", 0.0417, 0.4887, 0.2573], ["O", 0.5161, 0.4038, 0.3705], ["Dy", 0.4776, 0.2121, 0.4057], ["Hf", 0.1621, 0.943, 0.7816], ["O", 0.8135, 0.8995, 0.4761], ["O", 0.0395, 0.2778, 0.43], ["O", 0.2739, 0.7258, 0.4072], ["O", 0.0454, 0.7432, 0.5169], ["O", 0.7445, 0.0537, 0.7411], ["Hf", 0.3404, 0.5828, 0.5902], ["O", 0.2319, 0.1148, 0.6428], ["O", 0.6847, 0.1114, 0.2382], ["Dy", 0.1477, 0.9844, 0.3586], ["Hf", 0.7396, 0.0461, 0.6542], ["Dy", 0.8462, 0.2571, 0.7982], ["O", 0.6496, 0.5589, 0.6542], ["Hf", 0.6834, 0.7406, 0.6143], ["O", 0.4987, 0.8272, 0.8328], ["Dy", 0.8577, 0.5295, 0.4889], ["O", 0.9913, 0.4577, 0.5278], ["O", 0.8167, 0.6743, 0.4337], ["O", 0.3593, 0.4333, 0.6401], ["O", 0.6087, 0.162, 0.807], ["O", 0.1717, 0.8448, 0.6435], ["Dy", 0.107, 0.5556, 0.7244], ["O", 0.2117, 0.3964, 0.5435], ["O", 0.0617, 0.7826, 0.3149], ["Dy", 0.8684, 0.7488, 0.2778], ["O", 0.797, 0.8886, 0.6775], ["Dy", 0.2728, 0.8731, 0.4886], ["O", 0.3631, 0.0031, 0.3626], ["O", 0.3916, 0.9937, 0.5607], ["O", 0.817, 0.8943, 0.2328], ["O", 0.424, 0.2505, 0.4979], ["O", 0.8165, 0.528, 0.2813], ["Dy", 0.2223, 0.2413, 0.4767], ["O", 0.9609, 0.1566, 0.6389], ["O", 0.22, 0.4661, 0.3334], ["O", 0.1875, 0.7427, 0.7935], ["O", 0.0699, 0.3456, 0.7475], ["O", 0.2628, 0.1218, 0.8267], ["O", 0.5488, 0.7514, 0.4194], ["Dy", 0.4845, 0.3995, 0.5736], ["Hf", 0.9767, 0.8962, 0.5087], ["Dy", 0.075, 0.648, 0.5951], ["O", 0.4983, 0.005, 0.4577], ["O", 0.2842, 0.6911, 0.5333], ["O", 0.6843, 0.272, 0.3456], ["O", 0.6885, 0.3295, 0.4512], ["Hf", 0.7228, 0.3775, 0.642], ["O", 0.0497, 0.0903, 0.5335], ["Dy", 0.4386, 0.548, 0.3698], ["Dy", 0.1088, 0.6195, 0.3367], ["O", 0.9224, 0.4928, 0.7771], ["Dy", 0.7894, 0.5877, 0.7398], ["O", 0.9094, 0.9281, 0.3481], ["Hf", 0.4695, 0.5633, 0.716], ["O", 0.3575, 0.3605, 0.7492], ["O", 0.9728, 0.8064, 0.7403], ["Dy", 0.1705, 0.2633, 0.6808], ["O", 0.1186, 0.1324, 0.2863], ["Dy", 0.5177, 0.9673, 0.7639], ["O", 0.9159, 0.5414, 0.6621], ["Dy", 0.7368, 0.4948, 0.3664], ["Dy", 0.4726, 0.2422, 0.7801], ["Dy", 0.8125, 0.3279, 0.2704], ["O", 0.7612, 0.564, 0.8354], ["Hf", 0.4679, 0.8923, 0.379], ["Dy", 0.8471, 0.9353, 0.7717], ["Dy", 0.8136, 0.2329, 0.4126], ["O", 0.6965, 0.0023, 0.3888], ["O", 0.9604, 0.4989, 0.4023], ["O", 0.1807, 0.6453, 0.8973], ["Hf", 0.3643, 0.03, 0.6416], ["O", 0.6449, 0.6729, 0.7596], ["O", 0.7079, 0.437, 0.5598], ["O", 0.3328, 0.6177, 0.7489], ["O", 0.3517, 0.0318, 0.738], ["O", 0.7698, 0.2314, 0.6138], ["O", 0.9087, 0.2194, 0.3212], ["O", 0.0329, 0.8504, 0.8535], ["O", 0.5147, 0.2369, 0.6169], ["O", 0.1447, 0.9708, 0.4526], ["O", 0.6847, 0.6698, 0.3336], ["O", 0.5143, 0.8501, 0.306], ["O", 0.5339, 0.0051, 0.669], ["Dy", 0.744, 0.9917, 0.2978], ["Hf", 0.7543, 0.8039, 0.4008], ["Dy", 0.9843, 0.6128, 0.8527], ["O", 0.4948, 0.7025, 0.6525], ["O", 0.1787, 0.551, 0.6385], ["Dy", 0.63, 0.9148, 0.4966], ["O", 0.2354, 0.2056, 0.3861], ["O", 0.9355, 0.1245, 0.8279], ["O", 0.8848, 0.8038, 0.5836], ["O", 0.9157, 0.3888, 0.8775], ["Dy", 0.9622, 0.2444, 0.5554], ["Dy", 0.5926, 0.1896, 0.5313], ["H", 0.886, 0.9681, 0.2093], ["H", 0.1943, 0.1804, 0.2599], ["H", 0.1092, 0.4581, 0.2521], ["H", 0.5848, 0.0519, 0.2336], ["H", 0.1657, 0.56, 0.9152], ["H", 0.9283, 0.3465, 0.9105], ["H", 0.7056, 0.6053, 0.8466], ["H", 0.0683, 0.9126, 0.8854]]}, "definitions": "The barrier for holes is the channel's valence edge less the insulator's, and that for electrons is the insulator's conduction edge less the channel's. By our own rule, the glass's valence edge passes over one filled level for every 20 anions, which in oxides usually puts it 0.2 to 0.7 eV under the highest, and with nitrogen can put it further. Its conduction edge passes over up to as many empty levels that are spread over fewer than ten atoms.", "run_times": ["r²SCAN and HSE06 on the channel in our DFT code, 2 runs (3 to 12 atoms): 8 to 30 s each on 16 vCPUs (AMD EPYC, Intel Xeon).", "melt, quench and vibrations of the glass with PET-MAD, 6 runs (98 atoms): 1,525 to 2,389 s each on 4 vCPUs (AMD EPYC).", "r²SCAN relaxation of the glass in our DFT code, 6 runs (98 atoms): 122 to 829 s each on 16 vCPUs (AMD EPYC).", "levels of the glass in our DFT code, once with HSE06 and twice with dielectric-dependent PBE0, 6 runs (98 atoms): 315 to 816 s each on 16 vCPUs (AMD EPYC, Intel Xeon).", "melt and quench of the film with PET-MAD, 16 runs (118 atoms): 1,806 to 2,232 s each on 4 vCPUs (AMD EPYC).", "relaxation of the sheet on the film with PET-MAD and D3, 16 runs (154 atoms): 450 to 944 s each on 4 vCPUs (AMD EPYC).", "r²SCAN+rVV10 relaxation of the stack in our DFT code, 16 runs (154 atoms): 80 to 267 s each on 16 vCPUs (AMD EPYC, Intel Xeon)."]}